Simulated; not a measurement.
{"formula": "La3ZnGaSe7", "space_group": "P6_3", "property": "point defect", "of": {"defect": "Se vacancy", "site": ["Se", "6c", 0.0934, 0.5736, 0.7328]}, "method": {"name": "HSE06 supercell at one k-point, with the atoms held where r²SCAN+rVV10 left them after a search in PBEsol, and corrected for its size", "program": "VASP 6.6.1, with our DFT code for the band gap and the permittivities, and pydefect 0.10.1 for the correction", "known_error": "Seven anion vacancies' levels were 0.5 eV from measured ones on average."}, "notes": ["The remaining notes are on the crystal's structure and ground state.", "The gap in r²SCAN+rVV10 is typically 20 to 30% too narrow, by our tests."], "caution": "Some of these results are doubtful; see the notes after them.", "structure": {"cell": {"a": 10.616, "c": 6.366}, "sites": [["La", "6c", 0.1458, 0.3744, 0], ["Zn", "2a", 0, 0, 0.4359], ["Ga", "2b", "1/3", "2/3", 0.5872], ["Se", "2b", "1/3", "2/3", 0.2146], ["Se", "6c", 0.0934, 0.5736, 0.7328], ["Se", "6c", 0.1007, 0.2547, 0.4677]], "relaxed_in": "r²SCAN+rVV10", "starting_structure": "a guess, made by putting other elements into another crystal's structure, and relaxing or resizing it with learned potentials"}, "values": {"host_band_gap_eV": 2.45, "stable_charges": [2, 0], "further_charges_may_be_stable": true, "transition_levels": [{"charges": "+2/0", "above_valence_band_eV": 1.07, "below_conduction_band_eV": 1.38}]}, "ground_state": {"method": "r²SCAN+rVV10", "program": "our DFT code", "energy_above_hull_meV_per_atom": 0, "magnetic_order": "none"}, "notes_on_the_results": {"notes": ["Charges from +2 to 0 were calculated, in a supercell of 48 atoms whose images lie 10.6 Å apart. There, at one mean-value k-point, away from Γ, VASP relaxed seven defect structures with PBEsol, and then, with r²SCAN+rVV10, the best at each charge that the defect held. A relaxation stops, often at its first step in the second functional, once it is predicted to gain under 4 meV more in the first or 8 meV in the second, and that gain is counted. One that runs out of steps may have up to 50 meV left. The size correction (after Kumagai and Oba) uses a static permittivity of 15.5 to 16.6 by axis. Of three sites it is on the one that is lowest at a charge of +2, by 0.64 and 0.72 eV in PBEsol. Its other charges were started only there, and on another site its levels may differ.", "VASP then ran HSE06 on three of the defect's structures and on the perfect cell, with the atoms held. Those are the states that were stable in r²SCAN or might become so, and the hybrid hasn't tested any other charge. The valence-band top is the perfect cell's highest level, moved by r²SCAN's step from its k-point to the true top, and the gap of 2.5 eV is HSE06's by our DFT code.", "As the Fermi level rises through the gap, the defect's charge seems to go from +2 to 0. (+2/0) lies 1.07 eV above the valence-band top and 1.38 eV below the conduction-band bottom. It takes more than one electron at once (negative U), and there the charge +1 lies 0.20 eV higher. No negative state was found to be stable in the gap.", "Counting from the valence-band top, the study from r²SCAN+rVV10's energies, in the same gap, has (+2/0) at 0.91 eV.", "At a charge of +2, its nearest Ga (at first 2.41 Å away) moves about 0.9 Å outwards. At a charge of 0, its nearest Ga (at first 2.41 Å away) moves about 0.55 Å inwards.", "Much of the conduction-band bottom lies on La, whose 4f levels r²SCAN+rVV10 misplaces, so the defect's levels are less sure than usual. No run was made at a negative charge, since the search stops where PBEsol shows no level of the defect's own for more electrons, so such a state isn't ruled out.", "The study in r²SCAN has these doubts, which the hybrid hasn't tested. A separate search, for the crystal's doping limits, found this defect lower, with a formation energy at the valence-band top of 5.69 eV at a charge of −2, though perhaps on another site. So a stable charge or a level may be missing or wrong here.", "HSE06 often makes so wide a gap too narrow, by a few tenths of an eV or, in the widest, by over 2 eV, so levels may lie further from one edge or both than is given, and one just inside the true gap may be missed."]}, "run_times": {"this_property": ["Our DFT code, r²SCAN single point (24 atoms, 36 k-points): 31 s on 4 vCPUs (AMD EPYC).", "Our DFT code, r²SCAN single point (24 atoms, 96 k-points): 16 s on 16 vCPUs (AMD EPYC).", "Our DFT code, r²SCAN single point with band energies, 2 runs (24 atoms, 36 k-points): 29 s (bands at 37 k-points) and 53 s (bands at 55 k-points) on 16 vCPUs (AMD EPYC).", "Our DFT code, r²SCAN single point with band energies, 2 runs (24 atoms): 40 s (36 k-points, bands at 6 k-points) and 63 s (45 k-points, bands at 4 k-points) on 4 vCPUs.", "Our DFT code, HSE06 single point with band energies (24 atoms, 36 k-points, bands at 3 k-points): 8.3 min on 32 vCPUs (Intel Xeon).", "Our DFT code, r²SCAN DFPT Γ-point phonons, permittivity and Born charges with their ground state (24 atoms, 45 k-points, further k-points of its own for the field's response): 7.8 min on 16 vCPUs (Intel Xeon).", "pydefect, finite-size charge corrections, 10 runs: 2 to 4 s each on 4 vCPUs, summing to 27 s.", "Its runs, timed or not, include those on the perfect crystal, and the semilocal search for the defect's structures."]}}